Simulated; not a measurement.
{"formula": "Mg2Ga", "space_group": "P-62m", "property": "relaxed structure and formation energy", "method": {"name": "r²SCAN", "program": "dft", "known_error": "On alloys and other crystals with few anions or none in our tests, it missed measured formation enthalpies by 0.05 eV per atom and volumes by 1.5% on average. Its competing phases and elements may have used any of our builds. Put on one zero, their energies agreed within 0.13 meV per atom in nine of ten, but about one magnetic run in fifty ended in another state."}, "notes": ["A learned potential took the relaxation's first steps, and DFT finished it. No distortion of lower symmetry was looked for, except any that an order of spins or orbitals brings, so the crystal may be unstable against one.", "The hull is built from a list of measured and predicted phases of these elements, in the same method. Most of those were relaxed by a learned potential and then loosely by DFT, which in a few left the potential's cell as it was.", "The states at the Fermi level are averaged over about 0.1 eV.", "A label such as Mg1 counts that element's sites, in the structure's order.", "The formation energy is relative to hcp Mg and α-Ga."], "structure": {"cell": {"a": 7.707, "c": 3.45}, "sites": [["Mg", "3f", 0.3823, 0, 0], ["Mg", "3g", 0.7229, 0, 0.5], ["Ga", "1a", 0, 0, 0], ["Ga", "2d", "1/3", "2/3", 0.5]], "relaxed_in": "r²SCAN", "before_relaxation": {"source": "a calculated one from the Alexandria database", "space_group": "P-62m", "cell": {"a": 7.772, "c": 3.491}, "sites": [["Mg", "3f", 0.3832, 0, 0], ["Mg", "3g", 0.7217, 0, 0.5], ["Ga", "1a", 0, 0, 0], ["Ga", "2d", "1/3", "2/3", 0.5]]}}, "values": {"formation_energy_eV_per_atom": -0.153, "energy_above_hull_meV_per_atom": 0, "cohesive_energy_eV_per_atom": 2.24, "band_gap_eV": 0.0, "states_at_fermi_level_per_eV_per_atom": 0.3, "unenhanced_sommerfeld_coefficient_mJ_per_K2_per_mol_of_atoms": 0.71, "density_g_per_cm3": 3.32, "volume_Å3_per_atom": 19.72, "magnetic_order": "none", "dimensions_of_bonding": 3, "is_polar": false, "nearest_neighbours_Å": {"Mg–Ga": 2.75}, "neighbours": {"Mg1": "5 Ga (1 at 2.95 and 4 at 2.96 Å) and 8 Mg (2 at 3.14, 4 at 3.15 and 2 at 3.45 Å)", "Mg2": "4 Ga (2 at 2.75 and 2 at 2.81 Å) and 8 Mg (2 at 3.14, 4 at 3.15 and 2 at 3.45 Å)", "Ga1": "9 Mg (6 at 2.75 and 3 at 2.95 Å)", "Ga2": "9 Mg (3 at 2.81 and 6 at 2.96 Å)"}, "shortest_distances_of_other_pairs_Å": {"Ga–Ga": 3.45}, "lowest_mixture_of_other_formulas": [{"formula": "Mg5Ga2", "space_group": "Ibam", "share_of_atoms": 0.778, "formation_energy_eV_per_atom": -0.142, "structure_is_from": "the Materials Project"}, {"formula": "MgGa", "space_group": "Cmcm", "share_of_atoms": 0.222, "formation_energy_eV_per_atom": -0.173, "structure_is_by_analogy": true}], "energy_above_that_mixture_meV_per_atom": -4}, "measured": ["Measured on Mg2Ga (P-62c): density 3.25 g/cm³ (single crystal, X-ray density).", "Measured on Mg2Ga (P-62c): formation enthalpy -35.1 kJ/mol, or -0.12126 eV/atom (referred to solid Mg and solid Ga).", "Measured on Mg2Ga (P-62c): formation enthalpy -27.2 kJ/mol (derived from measured fusion and liquid mixing enthalpies, fusion and mixing calorimetry).", "Measured on Mg2Ga (P-62c): formation enthalpy -35.1 kJ/mol (referred to solid Mg and solid Ga).", "Measured on Mg2Ga (P-62c): volume 20.15 Å³/atom (diffraction)."], "notes_on_the_results": {"notes": ["Another structure of this formula, a measured one (COD 1523635) in space group P-62c, lies 1 meV per atom below the crystal, which counts as a tie, and has nearly the same volume.", "The relaxed crystal is itself among the listed phases, one built by analogy with a form of Mg₂In.", "No moments survive from a start with parallel spins."]}, "run_times": {"relaxation_and_ground_state": ["The learned potential PET-MAD, first guess at the structure, which DFT may not use (9 atoms): 15 s on 4 vCPUs (AMD EPYC).", "r²SCAN single point, 4 runs (9 atoms): from 10 s (250 k-points, light settings) to 18 s (250 k-points, spin-polarised, light settings) on 4 vCPUs (AMD EPYC), summing to 56 s.", "r²SCAN relaxation (9 atoms, 275 k-points, 6 steps): 26 s on 4 vCPUs (AMD EPYC).", "r²SCAN relaxation (9 atoms, 686 k-points, 6 steps): 15 s on 16 vCPUs (AMD EPYC).", "r²SCAN single point with band energies (9 atoms, 300 k-points, bands at 140 k-points): 11 s on 16 vCPUs (AMD EPYC).", "Together these used 13 vCPU-minutes."]}}